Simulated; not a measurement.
{"formula": "Sn4SiS6", "space_group": "Cc", "property": "relaxed structure and formation energy", "method": {"name": "r²SCAN+rVV10", "program": "dft"}, "notes": ["The values with spin–orbit coupling rest on a further run, with no atom moved. All the others leave it out.", "The hull is built from a list of measured and predicted phases of these elements, in the same method. Most of those were relaxed by a learned potential and then loosely by DFT, which in a few left the potential's cell as it was.", "A label such as Sn1 counts that element's sites, in the structure's order.", "The formation energy is relative to grey Sn, diamond Si and orthorhombic S₈.", "Our list of phases has no other structure of this formula, so none was compared.", "The gap in r²SCAN+rVV10 is typically 20 to 30% too narrow, by our tests."], "caution": "Some of these results are doubtful; see the notes after them.", "values": {"formation_energy_eV_per_atom": -0.482, "energy_above_hull_meV_per_atom": 105, "cohesive_energy_eV_per_atom": 3.86, "band_gap_eV": 1.53, "gap_is_direct": false, "least_direct_gap_eV": 1.58, "density_g_per_cm3": 3.83, "volume_Å3_per_atom": 27.42, "magnetic_order": "none", "formation_energy_with_spin_orbit_eV_per_atom": -0.475, "band_gap_with_spin_orbit_eV": 1.49, "least_direct_gap_with_spin_orbit_eV": 1.56, "dimensions_of_bonding": 3, "is_polar": true, "nearest_neighbours_Å": {"Si–S": 2.09, "Sn–S": 2.52}, "neighbours": {"Sn1 and Sn2": "4 S (3 at 2.52 to 2.71 and 1 at 3.18 to 3.34 Å) [SnS₄, with angles of 80 to 134°; 1 more S at 3.40 to 3.45 Å]", "Sn3": "5 S at 2.52 to 3.30 Å [1 more S at 3.51 Å]", "Sn4": "4 S (3 at 2.64 to 2.73 and 1 at 3.29 Å) [SnS₃ trigonal pyramid; 2 more S at 3.52 to 3.61 Å]", "Si": "4 S (1 at 2.09, 1 at 2.12 and 2 at 2.15 Å) [SiS₄ tetrahedron, angles 103 to 119°]", "S1": "4 Sn at 2.67 to 2.84 Å", "S2": "1 Si at 2.15 Å and 3 Sn (1 at 2.65, 1 at 2.70 and 1 at 3.30 Å)", "S3": "4 Sn (2 at 2.52, 1 at 3.18 and 1 at 3.29 Å, the nearest two 94° apart)", "S4 and S6": "1 Si at 2.09 to 2.12 Å and 2 Sn (1 at 2.64 to 2.71 and 1 at 3.08 to 3.34 Å)", "S5": "1 Si at 2.15 Å and 2 Sn at 2.67 Å"}, "shortest_distances_of_other_pairs_Å": {"Sn–Si": 3.45, "Sn–Sn": 3.49}, "lowest_mixture_of_other_formulas": [{"formula": "SnS", "space_group": "Pnma", "share_of_atoms": 0.545, "formation_energy_eV_per_atom": -0.522, "structure_is_from": "the Materials Project"}, {"formula": "SnSiS3", "space_group": "P2_1/c", "share_of_atoms": 0.455, "formation_energy_eV_per_atom": -0.666, "structure_is_by_analogy": true}], "energy_above_that_mixture_meV_per_atom": 105}, "structure": {"cell": {"a": 16.271, "b": 6.845, "c": 13.468, "beta": 126.44}, "sites": [["Sn", "4a", 0, 0.0415, 0], ["Sn", "4a", 0.0293, 0.3995, 0.2979], ["Sn", "4a", 0.1812, 0.1904, 0.805], ["Sn", "4a", 0.3225, 0.3161, 0.1938], ["Si", "4a", 0.2707, 0.2071, 0.5916], ["S", "4a", 0.0298, 0.2198, 0.8472], ["S", "4a", 0.1155, 0.2639, 0.5243], ["S", "4a", 0.1439, 0.1491, 0.2154], ["S", "4a", 0.3116, 0.4455, 0.5319], ["S", "4a", 0.3057, 0.0549, 0.0352], ["S", "4a", 0.3605, 0.1771, 0.7861]], "relaxed_in": "r²SCAN+rVV10", "before_relaxation": {"source": "a calculated one from the Alexandria database", "space_group": "Cc", "cell": {"a": 16.248, "b": 7.006, "c": 13.703, "beta": 125.97}, "sites": [["Sn", "4a", 0, 0.0468, 0], ["Sn", "4a", 0.0429, 0.4032, 0.315], ["Sn", "4a", 0.1866, 0.1699, 0.809], ["Sn", "4a", 0.3217, 0.3062, 0.1928], ["Si", "4a", 0.2734, 0.2155, 0.5969], ["S", "4a", 0.0309, 0.2191, 0.8478], ["S", "4a", 0.1173, 0.2596, 0.5353], ["S", "4a", 0.1438, 0.1612, 0.2131], ["S", "4a", 0.3016, 0.4545, 0.526], ["S", "4a", 0.3107, 0.0392, 0.0416], ["S", "4a", 0.3655, 0.1961, 0.7882]]}}, "notes_on_the_results": {"notes": ["DFT reaches this structure both by itself and after a learned potential has taken the relaxation's first steps. No distortion of lower symmetry was looked for, except any that an order of spins or orbitals brings, so the crystal may be unstable against one.", "In a separate calculation of its elastic constants at 0 K, a strain lowered the structure's energy, so it came out mechanically unstable. These values are for it undistorted.", "Through its 4 to 5 S, each Sn shares edges with 0 to 1 Sn and 0 to 1 Si, and corners with 7 to 9 Sn (Sn–S–Sn 80 to 169°) and 1 to 2 Si. Through its 4 S, Si shares an edge with 1 Sn, and corners with 7 Sn.", "No moments survive from a start with parallel spins.", "The band gap is indirect, from the zone-boundary point k = (0.5, 0.5, −0.5) to a point near k = (0.17, 0.03, 0.33). The least direct gap lies at the zone-boundary point k = (0.5, 0.5, −0.5). Here k is in the reciprocal axes of the conventional cell."], "on_the_method": {"known_error": "On compounds with a large volume per atom in our tests, it missed measured formation enthalpies by 0.06 eV per atom and volumes by 1.7% on average. Its competing phases and elements may have used any of our builds. Put on one zero, their energies agreed within 0.13 meV per atom in nine of ten, but about one magnetic run in fifty ended in another state."}}, "run_times": {"relaxation_and_ground_state": ["The learned potential PET-MAD, first guess at the structure, which DFT may not use (22 atoms): 15 s on 4 vCPUs (AMD EPYC).", "r²SCAN+rVV10 single point, 3 runs (22 atoms): from 12 s to 14 s (both of those: 24 k-points, spin-polarised) on 16 vCPUs (AMD EPYC), summing to 39 s.", "r²SCAN+rVV10 single point (22 atoms, 12 k-points): 13 s on 4 vCPUs (Intel Xeon).", "r²SCAN+rVV10 relaxation, 2 runs (22 atoms): 16 s (12 k-points, 9 steps) and 22 s (24 k-points, 10 steps) on 16 vCPUs (AMD EPYC).", "r²SCAN+rVV10 single point with band energies, 2 runs (22 atoms, 24 k-points): 21 s (bands at 54 k-points) and 24 s (bands at 53 k-points) on 16 vCPUs (AMD EPYC).", "r²SCAN+rVV10+SOC single point with band energies (22 atoms, 12 k-points, bands at 10 k-points): 23 s on 16 vCPUs (AMD EPYC).", "Together these used 41 vCPU-minutes."]}}